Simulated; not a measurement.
{"formula": "Ba2Cu6P3", "space_group": "P-62m", "property": "electric field gradients and quadrupole couplings", "method": {"name": "r²SCAN", "program": "dft", "known_error": "In our tests on 74 crystals, 83 quadrupole couplings of various elements lay typically 10% from the measured ones, and within 25% four times in five, though small ones can be far off."}, "notes": ["The gradients are for atoms at rest. Vzz is the tensor's principal value of largest size. A coupling is the size of eQVzz/h, for the isotope's tabulated quadrupole moment Q (Stone, IAEA, INDC(NDS)-0833, 2021). A site's number counts its element's sites in the structure's order."], "caution": "Some of these results are doubtful; see the notes after them.", "values": {"sites": {"Ba": {"Vzz_1e21_V_per_m2": 1.97, "asymmetry": 0.0, "isotope": "137Ba", "quadrupole_coupling_size_MHz": 11.2, "highest_NQR_line_MHz": 5.61}, "Cu1": {"Vzz_1e21_V_per_m2": -5.65, "asymmetry": 0.94, "Vzz_axis": "along c", "isotope": "63Cu", "quadrupole_coupling_size_MHz": 30.1, "highest_NQR_line_MHz": 17.1}, "Cu2": {"Vzz_1e21_V_per_m2": -5.27, "asymmetry": 0.44, "Vzz_axis": "at right angles to c (towards a neighbouring P)", "isotope": "63Cu", "quadrupole_coupling_size_MHz": 28.1, "highest_NQR_line_MHz": 14.5}, "P": {"Vzz_1e21_V_per_m2": 0.72, "asymmetry": 0.05}}}, "structure": {"cell": {"a": 7.847, "c": 4.127}, "sites": [["Ba", "2c", "1/3", "2/3", 0], ["Cu", "3f", 0.1895, 0, 0], ["Cu", "3g", 0.8016, 0, 0.5], ["P", "3g", 0.3316, 0, 0.5]], "relaxed_in": "r²SCAN", "starting_structure": "a calculated one from the Alexandria database"}, "ground_state": {"method": "r²SCAN", "program": "dft", "energy_above_hull_meV_per_atom": 28, "magnetic_order": "none"}, "notes_on_the_results": {"notes": ["By Löwdin's projections, Cu1's d orbitals hold 9.78 electrons, and dxy + dx²−y² − (dxz + dyz)/2 − dz² is +0.04, with z along the axis of Vzz; Cu2's d orbitals hold 9.76 electrons, and dxy + dx²−y² − (dxz + dyz)/2 − dz² is +0.12, with z along the axis of Vzz. These counts move charge from anions to cations, so they compare only between sites with like neighbours, and to about 0.03 electron. A positive imbalance makes Vzz more positive, but uneven p orbitals, which aren't counted, often outweigh it.", "At Ba and P, a coarser mesh of k-points may change the gradient by up to a quarter, or by 0.04 × 10²¹ V/m² where it is small.", "Where the asymmetry is near 1, Vzz's sign and axis say little."]}, "run_times": {"this_property": ["r²SCAN single point with electric field gradients (11 atoms, 1,024 k-points): 16 s on 16 vCPUs (AMD EPYC).", "r²SCAN single point with electric field gradients (11 atoms, 588 k-points): 42 s on 4 vCPUs (AMD EPYC).", "r²SCAN single point (11 atoms, 588 k-points): 56 s on 4 vCPUs (AMD EPYC).", "Together these used 11 vCPU-minutes."]}}